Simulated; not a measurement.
{"formula": "AcAl2AmO6", "space_group": "P4_2/ncm", "property": "band gap", "method": {"name": "HSE06, without phonons or spin–orbit coupling", "program": "our DFT code", "known_error": "We have no test on such magnets, and in our tests on four magnetic dioxides of actinides HSE06 missed the measured gap by 0.3 eV on average."}, "notes": ["The least direct gap is taken within one spin.", "With americium this gap may depend on the code: in our one test, of its diiodide, VASP's was 0.4 eV narrower than our DFT code's.", "HSE06 with spin–orbit coupling isn't set up here for magnets.", "Spin–orbit coupling, which is left out, splits a partly filled f shell, and may change this gap markedly.", "The remaining notes are on the crystal's structure and ground state.", "Nearly all the compounds of Am from which the hull is built are copies of like elements' compounds, so a missing competing phase is likelier than usual.", "A partly filled 5f shell has several states in r²SCAN, and a calculation can end in one that is up to 0.1 eV per atom above the lowest, with another gap and another ranking of the magnetic orders. An order of the 5f electrons can distort a crystal far more here than it really does: in our tests it strained a cubic one by 3.5%. In our tests against measurement, r²SCAN bound trivalent americium too weakly, by about 0.8 eV for each Am atom, and tetravalent by 0.4. So it can make americium divalent where it really isn't.", "The ground state's moments on americium are the spins alone, without the orbital moments that spin–orbit coupling brings. In trivalent americium, the usual kind, the orbital moment cancels the spin, so americium may really have no moment.", "r²SCAN puts the filled 5f levels of americium too high and the empty ones too low, so the real gap may be much wider than r²SCAN's, as it was by 1.5 to 2 eV in our tests of three dioxides.", "r²SCAN can choose the wrong magnetic order, or give one to a crystal that really has none."], "structure": {"origin_choice": 2, "cell": {"a": 5.369, "c": 15.341}, "sites": [["Al", "4a", 0.75, 0.25, 0], ["Al", "4b", 0.75, 0.25, 0.75], ["Ac", "4e", 0.25, 0.25, 0.1252], ["Am", "4e", 0.25, 0.25, 0.3779], ["O", "4c", 0, 0, 0.5], ["O", "4d", 0, 0, 0], ["O", "8f", 0.75, 0.25, 0.1253], ["O", "8i", 0.0368, 0.0368, 0.2559]], "relaxed_in": "r²SCAN", "starting_structure": "a guess, made by putting other elements into another crystal's structure, with its cell estimated from like compounds, by learned potentials and a fit to DFT's volumes"}, "values": {"band_gap_eV": 2.51, "gap_type": "indirect", "valence_top_at": "Γ", "conduction_bottom_at": "M", "least_direct_gap_eV": 2.8, "least_direct_gap_at": "Γ", "band_gap_with_spin_orbit_eV": null}, "ground_state": {"method": "r²SCAN", "program": "our DFT code", "energy_above_hull_meV_per_atom": 25, "band_gap_eV": 0.06, "band_gap_with_spin_orbit_eV": 0.0, "magnetic_order": "ferromagnetic"}, "notes_on_the_results": {"notes": ["Both edges belong to the majority spin.", "The remaining notes are on the crystal's structure and ground state.", "The crystal's relaxation began in space group Cm with 10 atoms in the primitive cell, and ended within 0.03 Å of the higher symmetry of space group P4_2/ncm."]}, "run_times": {"this_property": ["Our DFT code, HSE06 single point with band energies, 2 runs (40 atoms, 9 k-points, bands at 1 k-point, spin-polarised): 5.5 to 7.7 min each on 32 vCPUs (Intel Xeon).", "Our DFT code, PBEsol+U single point, 2 runs (40 atoms, 9 k-points, spin-polarised): 90 s to 2.1 min each on 4 vCPUs (Intel Xeon).", "Our DFT code, PBEsol+U search for the lowest filling of the orbitals (40 atoms, 9 k-points, spin-polarised, light settings): 6.6 min on 4 vCPUs (Intel Xeon).", "Together these used 7.7 vCPU-hours."]}}